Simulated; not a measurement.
{"formula": "GeSiON2", "space_group": "Cm", "property": "second-order optical susceptibility", "method": {"name": "r²SCAN perturbation theory to third order, for the electrons at low frequency with the ions held", "program": "The DFT code, with our own scripts for the figures over directions", "known_error": "In our tests on 17 crystals with gaps over 1.5 eV in r²SCAN, a main entry was typically 15% from the one measured with infrared light and at worst 3 times it, in NaNO₂, and small entries were far rougher."}, "notes": ["The response has local fields but no excitons, and keeps r²SCAN's own gap, which is about 4.2 eV on its k-mesh, though a mesh can miss the band edges.", "d is half of χ⁽²⁾, in Voigt's notation with x, y and z along a, b and c. Symmetry, and Kleinman's at low frequency, gives the entries that aren't listed, and all change sign in the inverted crystal.", "A powder's d is Kurtz and Perry's root mean square over orientations, which ignores phase matching. The largest d is a size, without its sign.", "Miller's ratio is the powder's d over the cube of the mean linear susceptibility.", "The remaining notes are on the crystal's structure and ground state.", "The gap in r²SCAN is typically 20 to 30% too narrow, by our tests."], "structure": {"cell": {"a": 5.623, "b": 9.077, "c": 4.987, "beta": 90.49}, "sites": [["Ge", "4b", 0, 0.1781, 0], ["Si", "4b", 0.195, 0.3266, 0.4952], ["O", "2a", 0.1119, 0, 0.9485], ["O", "2a", 0.6585, 0, 0.4212], ["N", "4b", 0.2124, 0.2989, 0.8346], ["N", "4b", 0.4633, 0.2734, 0.354]], "relaxed_in": "r²SCAN", "starting_structure": "a calculated one from the Materials Project"}, "values": {"powder_d_pm_per_V": 1.87, "largest_d_with_pump_and_harmonic_polarised_alike_pm_per_V": 2.78, "light_polarised_for_that_d": "at θ = 64° from z and φ = 0° from x", "d_pm_per_V": {"d33": 2.57, "d32": -1.58, "d11": -1.56, "d31": -1.39, "d12": 1.25, "d13": -0.75}, "refractive_indices_for_light_polarised": {"along b": 1.816, "at θ = 84° from z and φ = 0° from x": 1.882, "at θ = 6° from z and φ = 180° from x": 1.922}, "miller_ratio_pm_per_V": 0.118}, "ground_state": {"method": "r²SCAN", "program": "dft", "energy_above_hull_meV_per_atom": 51, "magnetic_order": "none"}, "run_times": {"this_property": ["r²SCAN DFPT Raman tensors and χ⁽²⁾ with their ground state (10 atoms, 36 k-points, 80-point k-mesh for the density and further k-points of its own for the field's response): 72 s on 16 vCPUs (Intel Xeon)."]}}